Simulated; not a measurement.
{"subject": "4H-SiC with Tl on 1.56% of the Si sites (7.6×10²⁰ cm⁻³)", "series": ["Dopants on 1.56% of the Si sites of 4H-SiC (7.6×10²⁰ cm⁻³)", "Tl on Si in 4H-SiC"], "host": {"name": "4H-SiC", "space_group": "P6_3mc", "conventional_vectors_ang": {"a": [1.539, -2.665, 0.0], "b": [-3.078, 0.0, 0.0], "c": [0.0, 0.0, -10.077]}, "about": "Its lattice was relaxed beforehand in our DFT code, with r²SCAN.", "conduction_edge_at": "M", "valence_edge_at": "Γ"}, "cell": {"about": "One neutral dopant in a periodic cell with the undoped lattice, so the dopants form an ordered array, all of them substitutional, with no pairs, clusters or compensating defects. It doesn't show whether so much can be dissolved, or how much of it would be active in a real sample. In particular, one neutral dopant can't form a negative DX centre by taking another's electron.", "formula": "Si63C64Tl", "nearest_dopants_apart_ang": 10.1, "vectors_ang": [[0.0, 0.0, 10.077], [12.311, 0.0, 0.0], [-6.156, 10.662, 0.0]]}, "structure": {"method": "r²SCAN in VASP 6.6.1 (our patched build), on a k-mesh of 3×3×3, through Γ, with our own optimiser. PBEsol first relaxed 12 starts with no symmetry in a cell of 72 atoms: the dopant on each of the 2 distinct sites, and on the best one or two, with its neighbours moved out or in, with a bond broken in either of two ways, and shaken. r²SCAN then relaxed the lowest few there, each with the symmetry that it nearly had, and the best once more with no symmetry and a bond stretched. The lowest, and up to three others that might be lower at this concentration, were then relaxed in this cell. A form with less symmetry is taken only if it's lower by about 0.03 eV. In r²SCAN, a dopant whose valence differs from the replaced atom's began with a moment, and unless one is given lost it, or was lower without it. A hybrid's own relaxation, which wasn't run, might trap a carrier that this leaves free.", "site": "Si 2b, beside 4 C (hexagonal)", "point_group": "3m", "keeps_the_site's_symmetry": true, "dopant's_move_ang": 0.02, "bonds_ang": ["C 2.149", "C 2.175", "C 2.175", "C 2.175"], "moment_bohr_magnetons": 0.84, "the_replaced_atom's_bonds_ang": ["C 1.886", "C 1.886", "C 1.886", "C 1.895"], "atoms_near_the_dopant_ang": ["Tl 0.000 0.000 0.000", "C 0.000 0.000 2.149", "C 1.767 1.021 -0.751", "C -1.768 1.021 -0.751", "C 0.000 -2.041 -0.751", "Si -1.566 2.696 -0.019", "Si 1.551 -2.704 -0.019", "Si 3.118 0.009 -0.019", "Si 1.566 2.696 -0.019", "Si -3.118 0.009 -0.019", "Si -1.551 -2.704 -0.019", "Si 1.550 0.895 2.558", "Si -1.550 0.895 2.558", "Si 0.000 -1.790 2.558", "Si 1.572 0.908 -2.573", "Si -1.572 0.908 -2.573", "Si 0.000 -1.815 -2.573", "C -1.540 2.662 1.877", "C 1.535 -2.665 1.877", "C 3.075 0.003 1.877", "C 1.540 2.662 1.877", "C -3.075 0.003 1.877", "C -1.535 -2.665 1.877", "C 0.000 3.554 -0.646", "C 3.078 -1.777 -0.646", "C -3.078 -1.777 -0.646", "C 1.542 -0.890 -3.154", "C 0.000 1.780 -3.154", "C -1.542 -0.890 -3.154"], "other_forms": [{"energy_over_it_eV": 0.11, "site": "Si 2a, beside 4 C (quasi-cubic)", "point_group": "3m", "keeps_the_site's_symmetry": true, "dopant's_move_ang": 0.05, "bonds_ang": ["C 2.143", "C 2.177", "C 2.177", "C 2.177"], "moment_bohr_magnetons": 0.84}], "notes": ["Another site or form lies close, and the other methods might prefer it."]}, "lattice_strain": {"method": "r²SCAN in VASP 6.6.1 (our patched build): the doped cell's stress, less the undoped cell's and corrected for the plane waves' cutoff and the forces left on its atoms, over the host's stiffness. This is the strain that would free the cell, to first order, averaged over the dopant's orientations. It includes the free carriers' own effect. The bands below are at the undoped lattice, and the gap's further change is the undoped host's under this strain, in r²SCAN.", "known_error": "Against measured lattices, for 17 dopants in Si, Ge, diamond, GaAs, GaSb and two oxides, the median error in the strain over the dopants' density was 0.25 Å³, or 9%, with every sign right, which passed our check. In those oxides, Nb's in SrTiO₃ was 1% too large, and Sn's in In₂O₃ 37% too small. It has no layered host.", "mean_linear_strain_percent": 0.309, "by_axis_percent": {"across c": 0.276, "along c": 0.374}, "linear_strain_over_the_dopants'_density_ang3": 4.08, "gap's_further_change_eV": -0.01}, "bands": {"method": "Each method is a self-consistent run in VASP 6.6.1 (our patched build) on the structure above, with a Gaussian smearing of 0.08 eV and no spin–orbit coupling. Our own script unfolds its orbitals by projecting them on the host's Bloch states. A doped cell's band edge is where most of the weight of the host's edge state has gone, so the dopant's own states may lie in the gap beyond it. Where the dopant splits degenerate states, an edge or valley is the mean of those that fold onto one k-point of the cell. Changes are from the same cell with no dopant, and an edge's own shift is against the mean potential at the cores of the host's atoms beyond the dopant's neighbours. A share on an atom is that of the weight within all the atoms' spheres. Carriers count as free where over half of their orbital (or 35%, if that gives a whole number of them) lies on the host's few states nearest the edge, or nearly all on its nearest dozen, and the edge itself holds some. Two filled orbitals that share one such state evenly count as one. The plane waves reach 430 eV, with the PAW files C_GW, Si_GW and Tl_d_GW. Levels are from the doped cell's valence edge, and their ranges are over the k-points that were run. The dopant's own are the states with over a quarter of their weight on it, within the energies that were looked at. For these levels, an edge that isn't well defined is taken as the undoped cell's, aligned by the potential at the cores, or, in a cell with no free carriers or partly filled band, as its lowest empty level, if that is higher.", "known_error": "Which of a dopant's carriers are bound, and its own levels, weren't checked against measurements, and one dopant in a cell can't be a mixture of charge states. Mo on 6.25% of In₂O₃'s In sites has no free electrons here in HSE06, though measured Mo-doped films have 2 to 5×10²⁰ cm⁻³. In our tests on F in ZnO and Al in Si, a cutoff of 620 eV with finer grids moved the meta-GGAs' change of gap, Fermi level and mass by at most 1%. For Al in 54 atoms of Si, a finer k-mesh moved HSE06's by 3%, 1% and under 1%. The array's shape matters. For 147 dopants in two shapes of cell, scaled to one concentration, r²SCAN's change of gap differed by a median of 0.012 eV (28% of it), and for one in ten by over 0.04 eV, or more than its own size.", "HSE06, a screened hybrid": {"k_mesh": "2×2×2, shifted off Γ", "spin": "It was started with a moment, and the array's moments are all parallel. An edge's level is the two spins' mean.", "outcome": "It gives no free carriers to the host's bands. The Fermi level lies in a partly filled band of the dopant's own making.", "moment_bohr_magnetons": {"cell": 1.0, "in_the_dopant's_sphere": 0.07, "in_its_neighbours'": 0.29}, "undoped_gap_eV": 3.136, "conduction_edge": {"shift_eV": 0.061, "weight_kept_percent": 97, "on_the_dopant_percent": 0.8, "split_in_the_minority_spin_between": [{"shift_eV": 0.01, "weight_percent": 28}, {"shift_eV": 0.062, "weight_percent": 58}], "minority_spin_over_majority_eV": 0.007}, "valence_edge": {"note": "It isn't well defined, since the dopant spreads its weight over levels that lie well apart.", "split_in_the_majority_spin_between": [{"shift_eV": -0.238, "weight_percent": 29}, {"shift_eV": 0.1, "weight_percent": 67}]}, "valence_band_at_the_level_that_one_hole_for_each_dopant_would_reach": {"slope_over_the_undoped_band's": 0.87, "at_each_pair_of_k_points": [0.87, 0.86], "with_only_the_seven_nearest_put_down_to_the_array": 0.85, "with_the_array's_own_slowing": 0.67, "weight_kept_percent": 61, "on_the_dopant_percent": 4.5, "mostly_in_its_shell": "p", "on_the_replaced_atom_when_undoped_percent": 0.4}, "impurity_bands_in_the_gap": [{"spin": "minority", "range_at_its_few_k_points_eV": [-0.01, 0.55], "on_the_dopant_percent": 15, "on_its_neighbours_percent": 32, "can_hold_electrons": 1}, {"spin": "minority", "mean_eV": 0.47, "range_eV": [0.45, 0.55], "filled_percent": 24, "on_the_dopant_percent": 15, "on_its_neighbours_percent": 32, "can_hold_electrons": 1}], "energies_looked_at_eV": [-1.1, 6.6], "notes": ["Its k-mesh is too coarse to give a wide band's mean level or filling, and may part one such band into several entries."]}, "r²SCAN, a meta-GGA": {"k_mesh": "4×4×4, shifted off Γ", "spin": "It was started with a moment, and the array's moments are all parallel. An edge's level is the two spins' mean.", "outcome": "The dopant mixes so strongly with the host's valence band that its holes are neither clearly free nor clearly bound, so they are given no number, Fermi level or mass.", "moment_bohr_magnetons": {"cell": 0.9, "in_the_dopant's_sphere": 0.06, "in_its_neighbours'": 0.24}, "undoped_gap_eV": 2.605, "conduction_edge": {"shift_eV": 0.064, "weight_kept_percent": 97, "on_the_dopant_percent": 0.8, "split_in_the_minority_spin_between": [{"shift_eV": 0.011, "weight_percent": 28}, {"shift_eV": 0.064, "weight_percent": 58}], "minority_spin_over_majority_eV": 0.007}, "valence_edge": {"note": "It isn't well defined, since the dopant spreads its weight over levels that lie well apart.", "split_in_the_majority_spin_between": [{"shift_eV": -0.208, "weight_percent": 37}, {"shift_eV": 0.132, "weight_percent": 59}]}, "impurity_bands_in_the_gap": [{"spin": "minority", "mean_eV": 0.23, "range_eV": [0.15, 0.33], "filled_percent": 17, "on_the_dopant_percent": 13, "on_its_neighbours_percent": 30, "can_hold_electrons": 1}], "energies_looked_at_eV": [-1.1, 6.1]}, "TASK, a meta-GGA made for band gaps": {"k_mesh": "4×4×4, shifted off Γ", "spin": "It was started with a moment, and the array's moments are all parallel. An edge's level is the two spins' mean.", "outcome": "The dopant mixes so strongly with the host's valence band that its holes are neither clearly free nor clearly bound, so they are given no number, Fermi level or mass.", "moment_bohr_magnetons": {"cell": 0.87, "in_the_dopant's_sphere": 0.06, "in_its_neighbours'": 0.25}, "undoped_gap_eV": 2.955, "conduction_edge": {"shift_eV": 0.068, "weight_kept_percent": 97, "on_the_dopant_percent": 0.9, "split_in_the_minority_spin_between": [{"shift_eV": 0.02, "weight_percent": 30}, {"shift_eV": 0.071, "weight_percent": 61}], "minority_spin_over_majority_eV": 0.005}, "valence_edge": {"note": "It isn't well defined, since the dopant spreads its weight over levels that lie well apart.", "split_in_the_majority_spin_between": [{"shift_eV": -0.214, "weight_percent": 39}, {"shift_eV": 0.148, "weight_percent": 58}]}, "impurity_bands_in_the_gap": [{"spin": "minority", "mean_eV": 0.24, "range_eV": [0.15, 0.34], "filled_percent": 18, "on_the_dopant_percent": 13, "on_its_neighbours_percent": 30, "can_hold_electrons": 1}], "energies_looked_at_eV": [-1.1, 6.5]}, "LAK, a meta-GGA made for gaps and bonding": {"k_mesh": "4×4×4, shifted off Γ", "spin": "It was started with a moment, and the array's moments are all parallel. An edge's level is the two spins' mean.", "outcome": "It gives no free carriers to the host's bands. The Fermi level lies in a partly filled band of the dopant's own making.", "moment_bohr_magnetons": {"cell": 0.98, "in_the_dopant's_sphere": 0.07, "in_its_neighbours'": 0.28}, "undoped_gap_eV": 3.008, "conduction_edge": {"shift_eV": 0.058, "weight_kept_percent": 97, "on_the_dopant_percent": 0.8, "split_in_the_minority_spin_between": [{"shift_eV": 0.008, "weight_percent": 29}, {"shift_eV": 0.06, "weight_percent": 59}], "minority_spin_over_majority_eV": 0.004}, "valence_edge": {"note": "It isn't well defined, since the dopant spreads its weight over levels that lie well apart.", "split_in_the_majority_spin_between": [{"shift_eV": -0.201, "weight_percent": 42}, {"shift_eV": 0.154, "weight_percent": 55}]}, "impurity_bands_in_the_gap": [{"spin": "minority", "mean_eV": 0.21, "range_eV": [0.0, 0.41], "filled_percent": 50, "on_the_dopant_percent": 15, "on_its_neighbours_percent": 32, "can_hold_electrons": 2}], "energies_looked_at_eV": [-1.1, 6.5]}, "agreement": "The methods that give one agree on the number of free carriers."}, "run_times": ["PBEsol relaxation of a doped cell in VASP, 12 runs (72 atoms): 143 to 482 s each on 8 vCPUs (AMD EPYC).", "r²SCAN relaxation of a doped cell in VASP, 5 runs (72 to 128 atoms): 562 to 2,898 s each on 32 vCPUs (AMD EPYC, Intel Xeon).", "r²SCAN stress of the doped cell in VASP (128 atoms): 1,150 s on 32 vCPUs (AMD EPYC).", "r²SCAN stress of the undoped cell in VASP (128 atoms): 677 s on 32 vCPUs (AMD EPYC).", "r²SCAN bands of the doped cell in VASP (128 atoms): 1,715 s on 32 vCPUs (AMD EPYC).", "r²SCAN bands of the undoped cell in VASP (128 atoms): 1,177 s on 32 vCPUs (AMD EPYC).", "TASK bands of the doped cell in VASP (128 atoms): 1,894 s on 32 vCPUs (AMD EPYC).", "TASK bands of the undoped cell in VASP (128 atoms): 673 s on 32 vCPUs (AMD EPYC).", "LAK bands of the doped cell in VASP (128 atoms): 1,240 s on 32 vCPUs (AMD EPYC).", "LAK bands of the undoped cell in VASP (128 atoms): 839 s on 32 vCPUs (AMD EPYC).", "HSE06 bands of the doped cell in VASP (128 atoms): 15,764 s on 32 vCPUs (AMD EPYC).", "HSE06 bands of the undoped cell in VASP (128 atoms): 6,507 s on 32 vCPUs (AMD EPYC)."]}